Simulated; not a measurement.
{"formula": "OsSe2", "space_group": "C2/m", "property": "relaxed structure and formation energy", "method": {"name": "r²SCAN+rVV10", "program": "dft", "known_error": "On layered crystals in our tests, it missed measured formation enthalpies by 0.08 eV per atom and volumes by 1.9% on average. Its competing phases and elements may have used any of our builds. Put on one zero, their energies agreed within 0.13 meV per atom in nine of ten, but about one magnetic run in fifty ended in another state."}, "notes": ["A learned potential took the relaxation's first steps, and DFT finished it. No distortion of lower symmetry was looked for, except any that an order of spins or orbitals brings, so the crystal may be unstable against one.", "The values with spin–orbit coupling rest on a further run, with no atom moved. All the others leave it out.", "The hull is built from a list of measured and predicted phases of these elements, in the same method. Most of those were relaxed by a learned potential and then loosely by DFT, which in a few left the potential's cell as it was.", "In our tests the cohesive energies of 22 transition metals missed by 0.4 eV per atom on average, and a compound carries its elements' errors in proportion.", "A label such as Se1 counts that element's sites, in the structure's order.", "The formation energy is relative to hcp Os and trigonal Se.", "With spin–orbit coupling a gap in r²SCAN+rVV10 is usually too narrow, so it needn't be nearer the real one than the gap without."], "caution": "Some of these results are doubtful; see the notes after them.", "structure": {"cell": {"a": 12.427, "b": 3.634, "c": 5.712, "beta": 102.47}, "sites": [["Os", "4i", 0.2479, 0, 0.3019], ["Se", "4i", 0.1489, 0, 0.8581], ["Se", "4i", 0.3867, 0, 0.662]], "relaxed_in": "r²SCAN+rVV10", "before_relaxation": {"source": "a calculated one from the Alexandria database", "space_group": "C2/m", "cell": {"a": 13.179, "b": 3.676, "c": 5.771, "beta": 101.6}, "sites": [["Os", "4i", 0.2477, 0, 0.3016], ["Se", "4i", 0.1554, 0, 0.8618], ["Se", "4i", 0.3791, 0, 0.657]]}}, "values": {"formation_energy_eV_per_atom": -0.222, "energy_above_hull_meV_per_atom": 66, "cohesive_energy_eV_per_atom": 4.89, "band_gap_eV": 0.68, "gap_is_direct": false, "least_direct_gap_eV": 0.87, "density_g_per_cm3": 9.18, "volume_Å3_per_atom": 20.99, "magnetic_order": "none", "formation_energy_with_spin_orbit_eV_per_atom": -0.214, "band_gap_with_spin_orbit_eV": 0.56, "least_direct_gap_with_spin_orbit_eV": 0.77, "dimensions_of_bonding": 2, "is_polar": false, "nearest_neighbours_Å": {"Os–Se": 2.38}, "neighbours": {"Os": "6 Se (1 at 2.38, 4 at 2.51 and 1 at 2.57 Å) and 2 Os at 2.89 Å [OsSe₆ octahedron, angles 79 to 107°]", "Se1": "3 Os (2 at 2.51 and 1 at 2.57 Å)", "Se2": "3 Os (1 at 2.38 and 2 at 2.51 Å)"}, "lowest_mixture_of_other_formulas": [{"formula": "Os3Se8", "space_group": "R-3", "share_of_atoms": 0.917, "formation_energy_eV_per_atom": -0.184, "structure_is_from": "Alexandria"}, {"formula": "Os", "share_of_atoms": 0.083}], "energy_above_that_mixture_meV_per_atom": -53}, "measured": ["Measured on OsSe2 (Pa-3): cohesive energy 4.42 eV per atom (heats of formation).", "Measured on OsSe2 (Pa-3): formation enthalpy -136 kJ/mol (powder, 298 K, torsion effusion decomposition pressures).", "Measured on OsSe2 (cubic, Pa-3): formation enthalpy -120.1 kJ/mol, or -0.4149 eV/atom (298 K).", "Measured on OsSe2 (Pa-3): formation enthalpy -28.7 kcal/mol (298 K).", "Measured on OsSe2 (Pa-3): volume 17.52 Å³/atom (diffraction)."], "notes_on_the_results": {"notes": ["With a gap as narrow as this crystal's, r²SCAN+rVV10 can put the wrong valley lowest, as it does in Ge.", "Through its 6 Se, Os shares edges with 6 Os.", "The strongest bonds, judged by their lengths, form layers, and the shortest contact between those is Se–Se at 3.69 Å.", "The crystal lies 66 meV per atom above another structure of this formula, a measured one (COD 9012407) in space group Pa-3. That structure has a formation energy of −0.288 eV per atom and 17.6 Å³ per atom, and is listed with 12 atoms in its primitive cell. On its own mesh of k-points, that structure's gap is zero in r²SCAN+rVV10.", "No moments survive from a start with parallel spins.", "The band gap is indirect, from a point near k = (1, 0.22, 0) to the zone-boundary point k = (1, 0, 0). The least direct gap lies at a point near k = (0.3, 0, −0.2). Here k is in the reciprocal axes of the conventional cell.", "At its size, the gap in r²SCAN+rVV10 is typically 20 to 40% too narrow, by our tests, and can be under half the real one."]}, "run_times": {"relaxation_and_ground_state": ["The learned potential PET-MAD, first guess at the structure, which DFT may not use (6 atoms): 9 s on 4 vCPUs (AMD EPYC).", "r²SCAN+rVV10 single point, 3 runs (6 atoms): from 5 s (120 k-points) to 22 s (384 k-points) on 4 vCPUs (Intel Xeon), summing to 44 s.", "r²SCAN+rVV10 relaxation, 2 runs (6 atoms): 18 s (360 k-points, 5 steps) and 22 s (162 k-points, 10 steps) on 16 vCPUs (Intel Xeon).", "r²SCAN+rVV10 single point with band energies (6 atoms, 200 k-points, bands at 286 k-points): 10 s on 16 vCPUs (Intel Xeon).", "r²SCAN+rVV10 single point with band energies (6 atoms, 200 k-points, bands at 44 k-points): 18 s on 4 vCPUs (Intel Xeon).", "r²SCAN+rVV10+SOC single point with band energies, 2 runs (6 atoms, 120 k-points): 12 s (with a search for the band edges over many further k-points) and 14 s (bands at 14 k-points) on 16 vCPUs (Intel Xeon).", "Together these used 25 vCPU-minutes."]}}